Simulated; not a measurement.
{"formula": "HfTiZn", "space_group": "P4/nmm", "property": "Bader charges", "method": {"name": "r²SCAN, with Bader's analysis of the density", "program": "our DFT code", "known_error": "In our tests on over 100 crystals, our DFT code's and VASP's mean charges of an element differed by 0.01 e in the median, and by about 0.3 e at most, in perchlorates, where our DFT code's match a calculation with all the electrons."}, "notes": ["A Bader charge is not an oxidation state: in a salt it's usually smaller, and in an alloy it also counts how the atoms share the space.", "Our own script averages the atoms' charges, and gives any maximum of the density on a bond between two like atoms of a non-metal or metalloid to those atoms.", "Electrons between the atoms, as in an electride, count as an atom's unless the density has a maximum there.", "The values leave out spin–orbit coupling."], "caution": "Some of these results are doubtful; see the notes after them.", "values": {"mean_charges_e": {"Hf": null, "Ti": null, "Zn": -1.17}, "mean_basin_volumes_Å3": {"Hf": 18.3, "Ti": 13.8, "Zn": 20.0}, "electrons_outside_the_atoms_per_formula_unit": null}, "structure": {"origin_choice": 2, "cell": {"a": 3.154, "c": 10.731}, "sites": [["Hf", "2c", 0.25, 0.25, 0.0981], ["Ti", "2c", 0.25, 0.25, 0.42], ["Zn", "2c", 0.25, 0.25, 0.7262]], "relaxed_in": "r²SCAN", "starting_structure": "a calculated one from the Open Quantum Materials Database"}, "ground_state": {"method": "r²SCAN", "program": "our DFT code", "energy_above_hull_meV_per_atom": 9, "magnetic_order": "none"}, "notes_on_the_results": {"notes": ["The density has maxima away from the nuclei, whose 0.27 electrons per formula unit belong to no atom.", "Some are so faint that a small change of the density could remove them. Hf has +0.70 e with them and about +0.54 without and Ti has +0.73 e with them and about +0.63 without, so these charges are not settled.", "The basins leave out 2% of the cell, where the density is under 0.001 electrons per bohr³ or belongs to no atom."]}, "run_times": {"this_property": ["Our DFT code, r²SCAN single point with Bader charges (6 atoms, 768 k-points): 26 s on 4 vCPUs (AMD EPYC)."]}}